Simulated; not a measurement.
{"formula": "RbBaNpS4", "space_group": "I4mm", "property": "refractive index and optical absorption", "method": {"name": "r²SCAN+rVV10 by independent particles, moved to HSE06's gap, without excitons, local fields, phonons or spin–orbit coupling", "program": "dft", "known_error": "In our test on PbTe, whose gap spin–orbit coupling nearly closes, this method falsely made it a solar cell of 28% efficiency."}, "notes": ["Spin–orbit coupling, which is left out, splits a partly filled f shell, and may change the gap and this spectrum markedly.", "The onsets share the error of HSE06's gap. We have no test on such magnets, and in our tests on four magnetic dioxides of actinides HSE06 missed the measured gap by 0.3 eV on average.", "The remaining notes are on the crystal's structure and ground state.", "A partly filled 5f shell has several states in r²SCAN, and a calculation can end in one that is up to 0.1 eV per atom above the lowest, with another gap and another ranking of the magnetic orders.", "The ground state's moments on neptunium are the spins alone, without the orbital moments that spin–orbit coupling brings. The real moments on neptunium, and their order, may be quite different, or they may vanish.", "r²SCAN puts the filled 5f levels of neptunium too high and the empty ones too low, so the real gap may be much wider than r²SCAN's.", "The ground state's two gaps alone don't show whether spin–orbit coupling has inverted the bands.", "With spin–orbit coupling a gap in r²SCAN+rVV10 is usually too narrow, unless the bands are inverted, so it needn't be nearer the real one than the gap without.", "r²SCAN+rVV10 can choose the wrong magnetic order, or give one to a crystal that really has none."], "caution": "Some of these results are doubtful; see the notes after them.", "structure": {"cell": {"a": 5.196, "c": 15.75}, "sites": [["Rb", "2a", 0, 0, 0], ["Ba", "2a", 0, 0, 0.2776], ["Np", "2a", 0, 0, 0.6376], ["S", "2a", 0, 0, 0.4787], ["S", "2a", 0, 0, 0.7986], ["S", "4b", 0, 0.5, 0.1471]], "relaxed_in": "r²SCAN+rVV10", "starting_structure": "a calculated one from the Alexandria database"}, "values": {"refractive_index_at_long_wavelengths": 2.5, "electronic_permittivity": 6.25, "refractive_index_at_589_nm": 2.82, "refractive_index_at_589_nm_by_polarisation": {"across c": 2.89, "along c": 2.69}, "birefringence_at_long_wavelengths": 0.113, "birefringence_at_589_nm": 0.452, "abbe_number": null, "onset_of_direct_absorption_at_1_per_μm_eV": 1.57, "onset_above_band_gap_eV": 0.04, "onset_of_direct_absorption_at_10_per_μm_eV": 1.72, "direct_absorption_at_589_nm_per_μm": 16, "efficiency_of_an_ideal_solar_cell_0.5_μm_thick_by_direct_absorption_percent": 30.4}, "ground_state": {"method": "r²SCAN+rVV10", "program": "dft", "energy_above_hull_meV_per_atom": 84, "magnetic_order": "antiferromagnetic", "kind_of_order_is_decided_in_this_method": false}, "notes_on_the_results": {"notes": ["Spin–orbit coupling takes much of r²SCAN+rVV10's gap, so this spectrum, which lacks it, may be far from the real one.", "Every transition is moved up by 0.56 eV, which makes the least direct gap 1.52 eV, as in HSE06. That is also its band gap.", "The transition across r²SCAN+rVV10's least direct gap is forbidden or nearly so: its Kane energy 2|p|²/m is under 0.01 eV. The first transition at that point whose mean Kane energy is 1 eV or more lies 2.72 eV higher.", "The polarisations' onsets lie close together: their spread, from where one reaches 1 per μm to where all do, is 0.04 eV.", "Up to 9 eV, the mean ε₂, smoothed by 0.1 eV, has peaks of 4.0 at 2.2 eV, 5.7 at 4.3 eV and 5.5 at 5.5 eV.", "Light of 589 nm lies above the direct gap, so the index there is the real part of a complex one, which we haven't tested and which can change fast with the wavelength. The mean index doesn't rise from 656 nm to 486, where it is 2.54 and 2.34, so it has no Abbe number.", "Sunlight (AM1.5G) offers 28.2 mA/cm² above the band gap of 1.52 eV, of which a film 500 nm thick on a mirror, with no reflection at its front, absorbs 27.0. With only the radiative loss of a perfect absorber with that gap, a film's efficiency would be 30.4%.", "In a magnet one shift for all transitions is crude, and those within an ion's own shell, which colour many such crystals, are missing. Its magnetic order, with its orbitals, has less symmetry than the given structure, and so adds to any difference between polarisations. Domains, or warmth, would average that part out. With Np, spin–orbit coupling could lower the edge by anything from almost nothing to about 1.2 eV, and no value from this spectrum is corrected for that. If p, d or f levels of Np form a band edge, spin–orbit coupling mixes them, which can brighten a weak or forbidden transition, though not one that parity forbids. r²SCAN+rVV10 misplaces the f levels of Np, so the transitions from or to them are unreliable.", "The order of its spins splits polarisations that the given structure makes alike, so the spread of the onsets is unsure, and the birefringence may owe something to that order.", "The remaining notes are on the crystal's structure and ground state.", "The magnetic order is undecided, since the states that were compared may fill their orbitals differently.", "In its magnetic order, a distortion strains the crystal by up to 0.5% and shifts atoms by up to 0.02 Å, which is averaged out in the structure that is given."]}, "run_times": {"this_property": ["HSE06 single point with band energies, 2 runs (14 atoms, 20 k-points, bands at 4 k-points, spin-polarised): 5.6 to 6.7 min each on 16 vCPUs (AMD EPYC).", "PBEsol+U single point, 3 runs (14 atoms, 9 k-points, spin-polarised): 17 to 93 s each on 4 vCPUs (Intel Xeon), summing to 2.2 min.", "PBEsol+U search for the lowest filling of the orbitals (14 atoms, 9 k-points, spin-polarised, light settings): 3.7 min on 4 vCPUs (Intel Xeon).", "r²SCAN+rVV10 single point with independent-particle optics, 2 runs (14 atoms, 108 k-points, spin-polarised): 84 s (1 k-point for the optics, 57 empty bands) and 13 min (109 empty bands, k·p interpolation between the k-points) on 16 vCPUs (AMD EPYC).", "Together these used 7.6 vCPU-hours."]}}